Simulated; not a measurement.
{"material": "amorphous Hf₀.₅Sc₀.₅O₁.₅N₀.₁₇ on GaN", "family": "amorphous insulators on GaN and silicon carbide", "design": {"channel": "GaN", "host": "Sc", "guest": "Hf", "share": 0.5, "nitrogen": 0.1}, "what": "one cell of amorphous Hf₀.₅Sc₀.₅O₁.₅N₀.₁₇", "formula": "Hf19Sc19N7O56", "method": "Quenched from the melt with the learned potential PET-MAD, which also gave the vibrations, and relaxed with its cell in r²SCAN (our DFT code). The gap with vibrations is from one snapshot, so its difference from the gap at rest is noisy. A gap is at Γ. It passes over one filled level for every 20 anions, and up to as many empty ones that are spread over fewer than ten atoms. The optical permittivity is from r²SCAN in VASP.", "check_against_measurements": {"summary": "Barriers for holes were compared with 18 photoemission values from three groups, mostly of simple oxides on GaN. A change of insulator within one group's values was 0.63 eV off, against 1.03 eV for predicting no change, but among the metal oxides alone it was hardly better than predicting no change. Barriers for electrons failed the same check (1.6 eV off, no better than no change), and oxynitrides, the interface's own dipole and the other properties are unchecked.", "properties": {"barrier for holes": {"bar": "missed, with an error in a change of 0.63 eV, where 0.5 was allowed and predicting no change gives 1.03", "least_change_taken_as_resolved": "0.65 eV"}}, "failed": {"barrier for electrons": "an error in a change of 1.63 eV, against a bar of 0.50 and 1.60 for predicting no change"}}, "known_limit": "Against 12 measured cases on GaN and SiC, ten of this method's conduction edges were within about 0.8 eV, as often high as low. MgO's was about 3 eV too low, and that of an oxide of Al and Ti 1.5 eV too high. So a change in the barrier for electrons between insulators was no better than predicting none.", "caveats": ["By our own rule, a cell is partly crystallised if its cations' strongest Bragg peak is over half a perfect crystal's. Glassy ones have 0.15 to 0.4 of it, and some lie between.", "The hybrid's gaps of these glasses can miss those of real films by about 2 eV either way. Silica's is 9.9 eV against a measured 8.9 (Afanas'ev and Stesmans, 2000), and MgO's barriers on GaN are 2.3 eV for holes and 0.1 for electrons, against a measured 1.2 and 2.8 (Supardan and colleagues, 2019)."], "quench_ps": 13.8, "partly_crystallised": true, "density_g_cm3": 6.604, "optical_permittivity_zz": 4.375, "gap_ev": {"r2scan": 3.817, "hse06": 4.76, "dielectric_dependent_pbe0": 5.329, "dielectric_dependent_pbe0_with_vibrations": 4.902}, "cations": {"Hf": {"anions_around": 6.105, "median_bond_angstrom": 2.108}, "Sc": {"anions_around": 5.632, "median_bond_angstrom": 2.081}}, "largest_force_left_ev_angstrom": 0.025, "structure_from_learned_potential": {"lattice_angstrom": [[10.984, 0.0, 0.0], [0.0, 10.984, 0.0], [0.0, 0.0, 10.984]], "sites_fractional": [["O", 0.479, 0.1426, 0.2603], ["Hf", 0.7886, 0.0711, 0.3656], ["Hf", 0.5976, 0.0434, 0.8822], ["O", 0.8624, 0.1824, 0.6323], ["Hf", 0.5226, 0.9934, 0.1659], ["O", 0.3919, 0.041, 0.495], ["O", 0.9416, 0.0019, 0.2627], ["Hf", 0.6757, 0.7994, 0.3004], ["O", 0.9299, 0.5034, 0.7537], ["O", 0.2501, 0.5665, 0.3071], ["Sc", 0.6395, 0.5453, 0.1995], ["O", 0.2938, 0.2762, 0.4392], ["O", 0.4829, 0.3895, 0.9674], ["O", 0.0929, 0.6352, 0.8746], ["Sc", 0.1886, 0.2241, 0.575], ["Hf", 0.1877, 0.8828, 0.126], ["O", 0.9275, 0.8882, 0.7258], ["O", 0.3054, 0.4669, 0.8179], ["Sc", 0.9173, 0.0941, 0.9599], ["O", 0.351, 0.9659, 0.0961], ["N", 0.6919, 0.9738, 0.2456], ["Hf", 0.0897, 0.5862, 0.2074], ["N", 0.0224, 0.1258, 0.8063], ["O", 0.0432, 0.1617, 0.087], ["N", 0.6405, 0.0178, 0.6962], ["O", 0.1828, 0.0011, 0.2766], ["O", 0.7817, 0.4825, 0.2988], ["O", 0.3063, 0.1997, 0.7034], ["O", 0.8373, 0.7302, 0.3438], ["O", 0.6525, 0.1553, 0.4618], ["Sc", 0.0317, 0.8039, 0.8546], ["Sc", 0.3917, 0.6179, 0.6987], ["Sc", 0.8544, 0.577, 0.4414], ["O", 0.4091, 0.6831, 0.8766], ["O", 0.3998, 0.584, 0.5132], ["O", 0.1999, 0.6145, 0.6424], ["O", 0.8248, 0.6842, 0.5944], ["Sc", 0.9681, 0.8504, 0.3611], ["O", 0.3244, 0.3035, 0.1413], ["Hf", 0.2115, 0.0692, 0.8229], ["O", 0.0964, 0.8263, 0.4847], ["O", 0.9032, 0.7414, 0.9632], ["O", 0.7314, 0.4796, 0.539], ["O", 0.8822, 0.223, 0.3052], ["Sc", 0.9285, 0.5566, 0.9431], ["Hf", 0.6741, 0.2041, 0.6456], ["N", 0.1662, 0.9141, 0.9374], ["Sc", 0.2882, 0.3873, 0.2979], ["Sc", 0.8488, 0.3628, 0.1946], ["Hf", 0.7561, 0.8545, 0.6304], ["O", 0.0556, 0.3811, 0.9041], ["Sc", 0.3968, 0.2956, 0.8252], ["Sc", 0.4589, 0.9698, 0.6534], ["O", 0.081, 0.3484, 0.6518], ["Hf", 0.3545, 0.5519, 0.9946], ["O", 0.9543, 0.4967, 0.1172], ["O", 0.0792, 0.1158, 0.4669], ["Sc", 0.6758, 0.3578, 0.9187], ["Sc", 0.2259, 0.9526, 0.4536], ["O", 0.1976, 0.4935, 0.0729], ["N", 0.2939, 0.7285, 0.0893], ["O", 0.0645, 0.7652, 0.2075], ["O", 0.4918, 0.3665, 0.3258], ["Sc", 0.5545, 0.4762, 0.5004], ["Hf", 0.9307, 0.2996, 0.7685], ["O", 0.5575, 0.5417, 0.6874], ["O", 0.7686, 0.9806, 0.9383], ["Hf", 0.9826, 0.0321, 0.6263], ["O", 0.632, 0.8337, 0.4902], ["Hf", 0.3779, 0.853, 0.9438], ["Hf", 0.0562, 0.1442, 0.2798], ["Sc", 0.3862, 0.6854, 0.2417], ["Hf", 0.5039, 0.2918, 0.1407], ["Hf", 0.1544, 0.3083, 0.0473], ["Hf", 0.4686, 0.2003, 0.4343], ["O", 0.5746, 0.2215, 0.8151], ["O", 0.5728, 0.6302, 0.3532], ["O", 0.2621, 0.2151, 0.9315], ["O", 0.4594, 0.5419, 0.1439], ["Hf", 0.1258, 0.4989, 0.7574], ["O", 0.8354, 0.2528, 0.9364], ["N", 0.8581, 0.9581, 0.4974], ["Sc", 0.7277, 0.7889, 0.9619], ["O", 0.1742, 0.009, 0.646], ["N", 0.4057, 0.9978, 0.8286], ["O", 0.5247, 0.3053, 0.5793], ["O", 0.1148, 0.3257, 0.2433], ["Hf", 0.7404, 0.5625, 0.7128], ["O", 0.0345, 0.5777, 0.386], ["O", 0.5616, 0.1423, 0.0433], ["O", 0.5556, 0.8896, 0.9967], ["O", 0.6852, 0.7073, 0.1335], ["Sc", 0.1887, 0.6617, 0.469], ["O", 0.7015, 0.7479, 0.7831], ["O", 0.677, 0.3696, 0.1172], ["Sc", 0.4697, 0.7517, 0.4733], ["O", 0.4914, 0.8374, 0.2667], ["O", 0.7455, 0.5294, 0.9103], ["O", 0.419, 0.7953, 0.6415], ["O", 0.3066, 0.7883, 0.3956], ["O", 0.7476, 0.3552, 0.7419]]}, "structure_after_r2scan": {"lattice_angstrom": [[11.005, 0.258, 0.016], [0.258, 10.777, -0.031], [0.016, -0.031, 11.114]], "sites_fractional": [["O", 0.4769, 0.1427, 0.2593], ["Hf", 0.7902, 0.0672, 0.3598], ["Hf", 0.6163, 0.0382, 0.8817], ["O", 0.8625, 0.1805, 0.6313], ["Hf", 0.525, 0.9929, 0.1656], ["O", 0.3909, 0.0414, 0.4891], ["O", 0.9532, 0.0003, 0.2693], ["Hf", 0.6774, 0.7898, 0.296], ["O", 0.9247, 0.5049, 0.752], ["O", 0.2494, 0.5697, 0.3052], ["Sc", 0.6336, 0.5227, 0.2178], ["O", 0.2994, 0.284, 0.4492], ["O", 0.4816, 0.3869, 0.9658], ["O", 0.0762, 0.646, 0.87], ["Sc", 0.1993, 0.2185, 0.5822], ["Hf", 0.1871, 0.8885, 0.1255], ["O", 0.9236, 0.8885, 0.7215], ["O", 0.3021, 0.4682, 0.8207], ["Sc", 0.9387, 0.1008, 0.9596], ["O", 0.3533, 0.9639, 0.0923], ["N", 0.6956, 0.9665, 0.2415], ["Hf", 0.0806, 0.5754, 0.2208], ["N", 0.0247, 0.1327, 0.798], ["O", 0.0226, 0.1972, 0.1014], ["N", 0.6295, 0.0157, 0.6919], ["O", 0.1889, 0.0131, 0.2703], ["O", 0.7958, 0.4721, 0.2875], ["O", 0.3262, 0.1847, 0.7044], ["O", 0.8434, 0.72, 0.3321], ["O", 0.655, 0.1513, 0.4619], ["Sc", 0.9958, 0.8142, 0.8741], ["Sc", 0.3897, 0.6297, 0.6973], ["Sc", 0.8557, 0.5649, 0.4355], ["O", 0.4323, 0.6715, 0.8782], ["O", 0.392, 0.5927, 0.5126], ["O", 0.2012, 0.6238, 0.6472], ["O", 0.8242, 0.6793, 0.5831], ["Sc", 0.9706, 0.8413, 0.364], ["O", 0.3198, 0.3058, 0.1394], ["Hf", 0.206, 0.0645, 0.8347], ["O", 0.1004, 0.8374, 0.4878], ["O", 0.8782, 0.73, 0.9758], ["O", 0.7322, 0.4718, 0.5324], ["O", 0.8776, 0.2235, 0.3079], ["Sc", 0.931, 0.5466, 0.9412], ["Hf", 0.6742, 0.2027, 0.6441], ["N", 0.1118, 0.9444, 0.9621], ["Sc", 0.2923, 0.3879, 0.303], ["Sc", 0.8543, 0.345, 0.1716], ["Hf", 0.754, 0.8561, 0.6223], ["O", 0.0613, 0.3907, 0.899], ["Sc", 0.3923, 0.2897, 0.8328], ["Sc", 0.4354, 0.9892, 0.6648], ["O", 0.0881, 0.3509, 0.6532], ["Hf", 0.3547, 0.5517, 0.9961], ["O", 0.9648, 0.4795, 0.1103], ["O", 0.0868, 0.1201, 0.4689], ["Sc", 0.6756, 0.3587, 0.9156], ["Sc", 0.2283, 0.9589, 0.4456], ["O", 0.194, 0.5068, 0.0745], ["N", 0.305, 0.7314, 0.0794], ["O", 0.0773, 0.7599, 0.2095], ["O", 0.4956, 0.3653, 0.3257], ["Sc", 0.5512, 0.4781, 0.5033], ["Hf", 0.9312, 0.3027, 0.7629], ["O", 0.5577, 0.5518, 0.6759], ["O", 0.787, 0.0161, 0.9248], ["Hf", 0.9889, 0.0262, 0.6233], ["O", 0.6377, 0.8302, 0.4801], ["Hf", 0.4054, 0.8432, 0.9537], ["Hf", 0.0548, 0.1538, 0.2876], ["Sc", 0.3862, 0.6849, 0.2395], ["Hf", 0.4998, 0.2915, 0.1367], ["Hf", 0.1476, 0.3249, 0.0526], ["Hf", 0.4733, 0.1984, 0.4337], ["O", 0.5806, 0.2192, 0.8176], ["O", 0.5709, 0.6242, 0.3613], ["O", 0.2505, 0.219, 0.9314], ["O", 0.4543, 0.5273, 0.1487], ["Hf", 0.1257, 0.5055, 0.7553], ["O", 0.8483, 0.2784, 0.9381], ["N", 0.8609, 0.9566, 0.4943], ["Sc", 0.7027, 0.7223, 0.9587], ["O", 0.1827, 0.0113, 0.6508], ["N", 0.3906, 0.9852, 0.8408], ["O", 0.5242, 0.3055, 0.5792], ["O", 0.118, 0.3418, 0.2571], ["Hf", 0.7411, 0.5624, 0.7016], ["O", 0.0391, 0.5815, 0.4001], ["O", 0.5539, 0.1365, 0.0394], ["O", 0.5769, 0.8821, 0.9945], ["O", 0.6688, 0.681, 0.1393], ["Sc", 0.1979, 0.6641, 0.4723], ["O", 0.7032, 0.747, 0.7736], ["O", 0.675, 0.3586, 0.1144], ["Sc", 0.4705, 0.7629, 0.4718], ["O", 0.4925, 0.8364, 0.264], ["O", 0.7356, 0.5384, 0.9087], ["O", 0.4157, 0.8065, 0.6374], ["O", 0.3071, 0.7918, 0.3877], ["O", 0.7428, 0.3582, 0.7407]]}, "run_times": ["r²SCAN and HSE06 on the channel's crystal in our DFT code (4 atoms): 11 s on 16 vCPUs (Intel Xeon).", "melt, quench and vibrations of the glass with PET-MAD, 6 runs (101 atoms): 1,598 to 2,360 s each on 4 vCPUs (AMD EPYC).", "r²SCAN relaxation of the glass in our DFT code, 6 runs (101 atoms): 128 to 354 s each on 16 vCPUs (AMD EPYC, Intel Xeon).", "levels of the glass in our DFT code, once with HSE06 and twice with dielectric-dependent PBE0, 6 runs (101 atoms): 364 to 923 s each on 16 vCPUs (AMD EPYC, Intel Xeon).", "melt and quench of the insulator on the channel with PET-MAD, 10 runs (283 atoms): 677 to 1,950 s each on 16 vCPUs (AMD EPYC, Intel Xeon).", "r²SCAN relaxation of the stack in our DFT code, 10 runs (373 atoms): 375 to 1,369 s each on 16 vCPUs (AMD EPYC, Intel Xeon)."]}